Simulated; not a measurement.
{"formula": "Y3Al5O12", "space_group": "Ia-3d", "property": "the electronic and static permittivities, Born charges and optical vibrations at Γ", "method": {"name": "the dielectric response, starting from the crystal as relaxed in LDA", "program": "our DFT code", "run_in": "LDA", "as_run": ["Our DFT code calculated the response to a field and the vibrations at Γ by perturbation theory in LDA, for the relaxed crystal."], "by_quantity": ["birefringence: LDA, of the electrons alone, at long wavelengths; in size", "refractive index: LDA, of the electrons alone, at long wavelengths"], "in_general": "Perturbation theory gives the electronic permittivity and, except in most magnets, the Born charges. Where it can't take the ground state's functional, another stands in. Harmonic vibrations give the ions' part. Against measurements, r²SCAN's electronic permittivity was typically 5% off (HSE06's 2%), at worst 31% high or 66% low, and the top frequency 3%. Across 120 crystals, r²SCAN's static permittivity was typically 4% off below 20, and 21% above. Our DFT code gives the electrons' response and force constants. A repeat uses VASP. Our own scripts take slopes where runs give only forces or Berry phases, impose symmetry and sum rules, find the modes, and apply Gonze and Lee's formulas."}, "notes": ["Our DFT code calculated the response to a field and the vibrations at Γ by perturbation theory in LDA, for the relaxed crystal."], "values": {"electronic_permittivity": 3.65, "static_permittivity": 11.1, "refractive_index": 1.91, "birefringence": 0, "lowest_optical_vibration_at_Γ_in_cm⁻¹": 122, "highest_vibration_at_Γ_without_the_longitudinal_shift_in_cm⁻¹": 868, "highest_vibration_at_Γ_with_the_longitudinal_shift_in_cm⁻¹": 868}, "structure": {"cell": {"a": 11.879}, "sites": [["Y", "24c", 0.125, 0, 0.25], ["Al", "16a", 0, 0, 0], ["Al", "24d", 0.375, 0, 0.25], ["O", "96h", 0.0304, 0.0516, 0.6488]], "relaxed_in": "LDA", "starting_structure": "a measured one from the Crystallography Open Database"}, "notes_on_the_results": {"notes": ["Electronic permittivity ε∞, with the ions held: 3.65. Well below the gap and above the vibrations, the mean gives a refractive index of 1.910.", "Born charges in e, as means over directions: Y +3.67, Al1 +3.01 (principal values +2.82, +2.82 and +3.39), Al2 +2.69 (principal values +2.52, +2.52 and +3.03), O −2.09.", "Static permittivity, with the ions free and the cell held: 11.1. Of the 7.50 that the ions add to the mean, 1.42 comes from the vibration at 164 cm⁻¹ (kinetic energy 61% Y, 20% O and 19% Al), 1.06 from that at 327 cm⁻¹ (47% Al, 41% O and 12% Y) and 0.94 from that at 454 cm⁻¹ (54% Al and 41% O). The polar vibrations' mean frequency, weighted by what each adds and taken over inverse squares, is 277 cm⁻¹.", "Optical vibrations at Γ, without the longitudinal shift, run from 122 to 868 cm⁻¹, and number 237. The lowest one's kinetic energy is 81% Y and 13% O, and the highest one's 59% O and 41% Al. With the field that a long polar wave brings, the polar vibrations reach 856 cm⁻¹ at most, so the highest frequency is still the 868 of one that isn't polar."]}, "run_times": {"this_calculation": ["Our DFT code, LDA DFPT Γ-point phonons, permittivity and Born charges with their ground state (80 atoms, 3×3×3 k-mesh, further k-points of its own for the field's response): 3.7 min on 16 vCPUs (Intel Xeon)."]}}